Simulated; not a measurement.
{"formula": "NaBa4Sb3O", "space_group": "I4/mcm", "property": "Mössbauer parameters", "of": {"nucleus": "121Sb"}, "method": {"name": "r²SCAN+rVV10", "program": "dft", "known_error": "In our tests its isomer shifts missed 16 measured ones by 0.5 mm/s on average, and its quadrupole couplings missed 83 measured ones of various elements, three of them Sb's, by 10% in the median."}, "notes": ["The parameters are for atoms at rest. Velocities are for the γ ray of 37.13 keV. The coupling is eQVzz, for the ground level's tabulated quadrupole moment Q of −543 mb (Stone, IAEA, INDC(NDS)-0833, 2021). A site's number counts its element's sites in the structure's order.", "The isomer shift is against InSb, from the density at the nucleus by a straight line that is fitted to the measured shifts of 16 sites. In our tests that line put InSb itself at +0.47 mm/s, and not at zero. How well it ranks similar crystals hasn't been tested.", "Spin–orbit coupling is left out, which can move the gradients at and beside Sb. In our tests it moved some heavy elements' by next to nothing, and Bi's in Bi₂Se₃ by over half.", "The remaining notes are on the crystal's structure and ground state.", "Without spin–orbit coupling, a narrow gap in r²SCAN+rVV10 of a compound of Sb, Te, Hg or Tl can be too wide as well as too narrow."], "structure": {"cell": {"a": 8.604, "c": 16.823}, "sites": [["Na", "4c", 0, 0, 0], ["Ba", "16l", 0.1612, 0.6612, 0.1538], ["Sb", "4a", 0, 0, 0.25], ["Sb", "8h", 0.3803, 0.8803, 0], ["O", "4b", 0, 0.5, 0.25]], "relaxed_in": "r²SCAN+rVV10", "starting_structure": "a guess, made by putting other elements into another crystal's structure, and relaxing or resizing it with learned potentials"}, "values": {"sites": {"Sb1": {"isomer_shift_mm_per_s": 1.3, "quadrupole_coupling_mm_per_s": -3.77, "Vzz_1e21_V_per_m2": 8.61, "asymmetry": 0, "Vzz_axis": "along c"}, "Sb2": {"isomer_shift_mm_per_s": 0.47, "quadrupole_coupling_mm_per_s": -20.01, "Vzz_1e21_V_per_m2": 45.6, "asymmetry": 0.19, "Vzz_axis": "at right angles to c (towards a neighbouring Sb)"}}, "mean_isomer_shift_mm_per_s": 0.75}, "ground_state": {"method": "r²SCAN+rVV10", "program": "dft", "energy_above_hull_meV_per_atom": 0, "magnetic_order": "none"}, "notes_on_the_results": {"notes": ["By Löwdin's projections, Sb1's valence shell holds 1.53 s and 4.04 p electrons, of which the p orbital along the axis of Vzz holds 1.35 electrons, and the two across it 1.34 each on average; Sb2's valence shell holds 1.58 s and 3.84 p electrons, of which the p orbital along the axis of Vzz holds 0.93 electrons, and the two across it 1.45 each on average. These counts move charge from anions to cations, so they compare only between sites with like neighbours, and to about 0.03 electron. In our tests such counts followed large changes of a gradient, but not always those of about 10%. In a few test crystals an s electron was worth about −19 mm/s of shift, and a p electron +1."]}, "run_times": {"this_property": ["r²SCAN+rVV10 single point with electric field gradients (18 atoms, 75 k-points): 35 s on 4 vCPUs (Intel Xeon).", "r²SCAN+rVV10 single point (18 atoms, 75 k-points): 50 s on 4 vCPUs (Intel Xeon).", "Together these used 5.7 vCPU-minutes."]}}